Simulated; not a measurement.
{"formula": "RbBF4", "space_group": "Pnma", "property": "Seebeck coefficient against doping and temperature", "of": {"carriers": "holes"}, "method": {"name": "Boltzmann equation at a constant relaxation time, on r²SCAN's bands with spin–orbit coupling", "program": "Our DFT code and BoltzTraP2 26.3.1", "known_error": "In our only tests with gaps over 1 eV in r²SCAN, on three oxides and TiCoSb, whose gaps reach 2.2 eV, it fell short of all 14 measured coefficients, typically by a third. Our checks add no k-points between the lines that a note describes, so a value can occasionally be off by several times what they show, above all where many bands cross near an edge, as in a supercell."}, "notes": ["Each mass is that of one parabolic band with as many holes and the same conductivity or Seebeck coefficient.", "The values without an axis are for grains of all orientations side by side.", "While one sign of carrier conducts, the coefficient depends on how the relaxation time changes with energy, and not on its length. The second set of values has scattering in proportion to the density of states, which in doped crystals missed measurements by more, nearly always falling short, and sometimes had the wrong sign.", "Doping only moves the Fermi level in the static crystal's bands, which is crude at 10²¹ per cm³. Phonon drag and polarons are left out, and whether the crystal can be so doped or so heated isn't calculated.", "The remaining notes are on the crystal's structure and ground state.", "The gap of a halide in r²SCAN is typically 25 to 35% too narrow, by our tests."], "caution": "Some of these results are doubtful; see the notes after them.", "structure": {"cell": {"a": 9.089, "b": 5.514, "c": 7.246}, "sites": [["Rb", "4c", 0.1858, 0.25, 0.1601], ["B", "4c", 0.0617, 0.25, 0.6934], ["F", "4c", 0.173, 0.25, 0.5599], ["F", "4c", 0.4228, 0.25, 0.8882], ["F", "8d", 0.0772, 0.0428, 0.8057]], "relaxed_in": "r²SCAN", "starting_structure": "a calculated one from the Materials Project"}, "values": {"net_doping_per_cm3": [1e+18, 1e+19, 1e+20, 1e+21], "seebeck_coefficient_microvolt_per_K": {"300 K": [896, 698, 499, 302], "600 K": [950, 752, 553, 355], "900 K": [964, 766, 567, 368]}, "seebeck_coefficient_with_scattering_by_density_of_states_microvolt_per_K": {"300 K": [905, 707, 509, 312], "600 K": [966, 768, 570, 371], "900 K": [983, 784, 586, 387]}, "seebeck_coefficient_by_axis_microvolt_per_K": {"a": {"300 K": [876, 678, 479, 280], "600 K": [921, 723, 524, 325], "900 K": [945, 747, 548, 349]}, "b": {"300 K": [932, 733, 535, 338], "600 K": [971, 772, 574, 375], "900 K": [973, 774, 576, 376]}, "c": {"300 K": [872, 674, 475, 277], "600 K": [939, 741, 542, 344], "900 K": [962, 764, 566, 367]}}, "conductivity_over_relaxation_time_1e18_per_ohm_m_s": {"300 K": [0.00041, 0.0041, 0.041, 0.39], "600 K": [0.0003, 0.003, 0.03, 0.3], "900 K": [0.00025, 0.0025, 0.025, 0.25]}, "conductivity_over_relaxation_time_by_axis_1e18_per_ohm_m_s": {"a": {"300 K": [0.00039, 0.0038, 0.038, 0.37], "600 K": [0.00023, 0.0023, 0.023, 0.22], "900 K": [0.00017, 0.0017, 0.017, 0.17]}, "b": {"300 K": [0.00047, 0.0047, 0.047, 0.46], "600 K": [0.00044, 0.0044, 0.044, 0.44], "900 K": [0.00039, 0.0039, 0.039, 0.39]}, "c": {"300 K": [0.00037, 0.0037, 0.037, 0.35], "600 K": [0.00024, 0.0024, 0.024, 0.23], "900 K": [0.00019, 0.0019, 0.019, 0.19]}}, "fermi_level_below_the_valence_band_top_eV": {"300 K": [-0.23, -0.17, -0.11, -0.05], "600 K": [-0.49, -0.37, -0.25, -0.13], "900 K": [-0.76, -0.59, -0.41, -0.23]}, "conductivity_mass_in_electron_masses": {"300 K": [69, 69, 70, 72], "600 K": [93, 93, 93, 94], "900 K": [110, 110, 110, 110]}, "seebeck_mass_in_electron_masses": {"300 K": [23, 23, 23, 22], "600 K": [17, 17, 17, 17], "900 K": [13, 13, 13, 13]}, "highest_power_factor_over_relaxation_time_1e10_W_per_m_K2_s": {"300 K": 3.6, "600 K": 3.8, "900 K": 3.4}, "doping_at_that_power_factor_per_cm3": {"300 K": 1e+21, "600 K": 1e+21, "900 K": 1e+21}, "seebeck_coefficient_at_that_power_factor_microvolt_per_K": {"300 K": 302, "600 K": 355, "900 K": 368}, "gap_of_these_bands_eV": 8.94}, "ground_state": {"method": "r²SCAN", "program": "our DFT code", "energy_above_hull_meV_per_atom": 0, "magnetic_order": "none"}, "notes_on_the_results": {"notes": ["The holes are so heavy that they may hop rather than move in bands, which the calculation assumes.", "The bands have a gap of 8.94 eV, against a gap of 8.95 eV without spin–orbit coupling.", "Within 0.3 eV of their top, the valence bands have maxima at the zone-boundary point k = (0, 0.5, 0.5) (one valley, shared by 2 bands), at Γ (one valley, 0.04 eV lower), at the zone-boundary point k = (0, 0, 0.5) (one valley, 0.04 eV lower), at Γ (one valley, shared by 2 bands, 0.05 eV lower) and further off at other points. Here k is in the reciprocal axes of the conventional cell. Valleys with a barrier of under 15 meV between them count as one. Where two bands cross, the interpolation can make the crossing look like a valley.", "The sums count the calculated bands' states within 1.2 eV of the band edges, with BoltzTraP2's limit on the Fermi function's argument (fd._FD_XMAX) set to 60. For the second set, our script finds the mean squared velocity at each energy in bins of 0.005 meV, on up to eight randomly shifted k-meshes.", "BoltzTraP2 interpolated the bands from 254 k-points that symmetry leaves distinct, and misses further points near the edges by about 1 meV. The crystal's lattice planes lie up to 9.1 Å apart, so each k-point near a band edge was put on a line of 12 across the zone, at right angles to those planes. As a check, the sums were repeated with lines of half as many, and with a Fourier series that is smoother from one line to the next, each time with other random shifts. That changes the given tables of Seebeck coefficients and conductivities by 4% or less, with a coefficient's size taken as at least 86 μV/K and at most 500.", "The highest power factor is sought among the dopings of 10¹⁷ to 10²¹ per cm³ that give the coefficient the carriers' own sign, and leave the Fermi level within 0.5 eV of the gap. At 300, 600 and 900 K it is still rising at one of those limits.", "The remaining notes are on the crystal's structure and ground state.", "Only estimates put some other structures of this formula higher, so one may still be lower. They rest partly on a stored DFT result in ABINIT's r²SCAN, shifted by a fit to the scale of our DFT code's r²SCAN, and partly on a structure that a learned potential relaxed, and DFT didn't."]}, "run_times": {"this_property": ["Our DFT code, r²SCAN+SOC single point with band energies, 3 runs (24 atoms, 36 k-points): from 15 s (bands at 21 k-points) to 38 s (bands at 65 k-points) on 16 vCPUs (AMD EPYC), summing to 74 s.", "Our DFT code, r²SCAN+SOC single point with band energies (24 atoms, 36 k-points, bands at 180 k-points): 58 s on 16 vCPUs (Intel Xeon).", "BoltzTraP2, band interpolation and Boltzmann transport, 3 runs (24 atoms, 26 bands): from 27 s to 31 s (both of those: 254 irreducible k-points) on 4 vCPUs (AMD EPYC), summing to 85 s.", "BoltzTraP2, band interpolation and search for valleys (24 atoms, 26 bands, 80 irreducible k-points): 3 s on 4 vCPUs (Intel Xeon).", "Together these used 41 vCPU-minutes."]}}